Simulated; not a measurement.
{"material": "ZrMo2", "space_group": "Fd-3m (227)", "method": "Plane-wave PAW DFT in our DFT code, on a perfect, fully ordered crystal, which may really be disordered, or stable only at another pressure or temperature. The main method, r²SCAN, relaxed it at 0 K within its space group, and searched its primitive cell for a lower electronic or magnetic state. Its Fermi surface is in r²SCAN, PBEsol, LAK (the meta-GGA of Lebeda, Aschebrock and Kümmel), HSE06 and r²SCAN with spin–orbit coupling, all from that structure and any moments, with no further search. Spin–orbit coupling is left out unless it's named. The interpolated bands were cut into sheets at a row of energies, for a thermal mean at 295 K, and Chambers's formula was summed over the electrons' semiclassical orbits on them, without magnetic breakdown. Except in any section on phonons, the scattering isn't calculated. Every state is assumed to have either the same mean free path λ or the same relaxation time, whose size then cancels from the weak-field Hall coefficient.", "definitions": "The Hall tensor R is that of E = (R B) × J, and is negative for electrons. Its mean is a third of its trace. The Hall density is 1/|eR|, from that mean, and counts the carriers only for a single round pocket. ρλ is the resistivity times an equal path, and its mean is that of the mean conductivity. The Hall mobility is the size of the mean R over the mean resistivity, so in an anisotropic metal it mixes directions. It's left out where the anisotropy is extreme, or puts it above the mobility for every choice of axes. The ballistic conductance is per area of the named plane. x lies along a, y in the plane of a and b, and z at right angles to both.", "tests": "Our tests, as shares of a Hall tensor's largest component (or of 0.5e-10 m³/C, if that is more), for assumed scattering: in the main method, finer meshes and sheets moved about 4,000 metals' tensors at 0 K by a median 0.3%, about one in 100 by over 10%, and the worst by 56%. Our own sum over the triangles stands in for the orbits where the usual sheets failed, where ρλ differs over tenfold between directions, or where the tensors at 0 and 295 K lie very far apart. In PBEsol, VASP with BoltzTraP2 repeated 131 cells of up to 8 atoms within a median 2.5% for equal paths and 5% for equal times, though a tenth were over about 20% off, and the worst 73%. The finer settings moved the mean transverse magnetoresistance at 100 T nm by a median 0.3% of itself and up to 20%, where it's over 0.001%. HSE06's k-mesh is twice as coarse as the others', and neither it nor the phonons' meshes were tested.", "lab_check": "Our Hall coefficients missed their lab check, which was fixed beforehand for equal paths. In 15 nonmagnetic compounds at room temperature, two of them silicides and none an aluminide, the main method's differed from the measured ones by a median 59%, with one sign wrong, and 5 of 14 elements' signs were wrong too. For equal times the compounds' differed by 57%, with no sign wrong. With the phonons' own scattering they differed by 39%, with no sign wrong, in the 14 that gave a value. Most of the measurements are of films or were read off figures, and three doubtful ones were left out. Other studies of three of our worst misses, which we looked for only afterwards, differ from those used by up to tenfold and lie nearer to ours, so these figures may overstate our errors up to twofold.", "series": ["Crystals in Fd-3m with 2 Zr and 4 X in the primitive cell: Hall coefficients"], "doubts": ["Some of these results are doubtful; see the notes after them."], "with_the_phonons'_scattering": {"method": "The linearised Boltzmann equation was solved at 295 K, at each functional's own 0 K lattice and without spin–orbit coupling, with harmonic phonons and their couplings from density-functional perturbation theory. It leaves out thermal expansion, anharmonicity, defects and all other scattering. The mean free path is ρλ over the resistivity, averaged over three axes.", "by_method": {"r²SCAN": {"Hall_coefficient_1e-10_m3_C": 1.31, "resistivity_uohm_cm": 12.9, "mean_free_path_nm": 9.34, "Hall_mobility_cm2_V_s": 10.0, "cell_lengths_A": [7.594, 7.594, 7.594]}}, "the_resistivity's_lab_check": "This method missed its lab check. At room temperature the main method differed from the measured phonon-limited resistivities of 10 compounds by a factor of 1.6 on average (7 too low). Studies of one compound can differ by 70%. It differed from 16 less certain values, most of which include defects' resistance, by a factor of 1.9 on average (15 too low)."}, "Hall_coefficient_at_295_K_for_assumed_scattering_1e-10_m3_C": {"r²SCAN": {"equal_mean_free_paths": 0.202, "equal_relaxation_times": 1.15}, "PBEsol": {"equal_mean_free_paths": 0.265, "equal_relaxation_times": 1.25}, "LAK": {"equal_mean_free_paths": 0.126, "equal_relaxation_times": 1.03}, "HSE06": {"equal_mean_free_paths": -0.106, "equal_relaxation_times": 0.831}, "r²SCAN with spin–orbit coupling": {"equal_mean_free_paths": 0.2, "equal_relaxation_times": 1.14}}, "its_mean_for_equal_paths": {"sign": "The methods disagree on its sign.", "range_across_methods_1e-10_m3_C": 0.371, "as_percent_of_their_mean_size": 210.0, "equal_times_give_the_opposite_sign_in": ["HSE06"]}, "from_that_mean": {"r²SCAN": {"sign": "as of holes", "Hall_density_1e22_per_cm3": 30.9, "Hall_density_per_atom": 5.64, "Hall_mobility_for_each_nm_of_path_cm2_V_s": 0.168}, "PBEsol": {"sign": "as of holes", "Hall_density_1e22_per_cm3": 23.5, "Hall_density_per_atom": 4.29, "Hall_mobility_for_each_nm_of_path_cm2_V_s": 0.226}, "LAK": {"sign": "as of holes", "Hall_density_1e22_per_cm3": 49.7, "Hall_density_per_atom": 9.07, "Hall_mobility_for_each_nm_of_path_cm2_V_s": 0.102}, "r²SCAN with spin–orbit coupling": {"sign": "as of holes", "Hall_density_1e22_per_cm3": 31.1, "Hall_density_per_atom": 5.68, "Hall_mobility_for_each_nm_of_path_cm2_V_s": 0.167}}, "by_band_in_r²SCAN_for_equal_paths": {"about": "The bands near the Fermi level, upwards in energy, but for those with next to no part. Two that a screw axis sticks together on a face of the zone count as one.", "bands": [{"percent_of_the_conductivity": 3.5, "part_of_the_mean_Hall_coefficient_1e-10_m3_C": 0.339}, {"percent_of_the_conductivity": 5.7, "part_of_the_mean_Hall_coefficient_1e-10_m3_C": 0.44}, {"percent_of_the_conductivity": 6.9, "part_of_the_mean_Hall_coefficient_1e-10_m3_C": 0.475}, {"percent_of_the_conductivity": 28.2, "part_of_the_mean_Hall_coefficient_1e-10_m3_C": 0.976}, {"percent_of_the_conductivity": 36.2, "part_of_the_mean_Hall_coefficient_1e-10_m3_C": -0.551}, {"percent_of_the_conductivity": 19.6, "part_of_the_mean_Hall_coefficient_1e-10_m3_C": -1.48}]}, "magnetoresistance": {"about": "The rise of the resistivity in a field, in % and to no finer than 0.001, for equal paths. It depends only on the field times the path. A mean is over fields and currents along x, y and z. These values have no lab check.", "transverse_mean": {"r²SCAN": {"100 T nm": 0.51, "1000 T nm": 23.0}, "PBEsol": {"100 T nm": 0.52, "1000 T nm": 23.0}, "LAK": {"100 T nm": 0.51, "1000 T nm": 23.0}, "HSE06": {"100 T nm": 0.54, "1000 T nm": 24.0}, "r²SCAN with spin–orbit coupling": {"100 T nm": 0.51, "1000 T nm": 23.0}}, "longitudinal_mean": {"r²SCAN": {"100 T nm": 0.13, "1000 T nm": 4.6}, "PBEsol": {"100 T nm": 0.14, "1000 T nm": 5.0}, "LAK": {"100 T nm": 0.12, "1000 T nm": 4.3}, "HSE06": {"100 T nm": 0.12, "1000 T nm": 4.2}, "r²SCAN with spin–orbit coupling": {"100 T nm": 0.12, "1000 T nm": 4.5}}}, "Fermi_surface": {"r²SCAN": {"rho_lambda_1e-16_ohm_m2": 12.0, "mean_speed_1e5_m_s": 6.35, "ballistic_conductance_1e15_S_m2": {"(001)": 0.621, "(110)": 0.627, "(111)": 0.61}}, "PBEsol": {"rho_lambda_1e-16_ohm_m2": 11.8, "mean_speed_1e5_m_s": 5.99, "ballistic_conductance_1e15_S_m2": {"(001)": 0.634, "(110)": 0.639, "(111)": 0.621}}, "LAK": {"rho_lambda_1e-16_ohm_m2": 12.3, "mean_speed_1e5_m_s": 6.46, "ballistic_conductance_1e15_S_m2": {"(001)": 0.607, "(110)": 0.614, "(111)": 0.6}}, "HSE06": {"rho_lambda_1e-16_ohm_m2": 12.9, "mean_speed_1e5_m_s": 7.37, "ballistic_conductance_1e15_S_m2": {"(001)": 0.576, "(110)": 0.583, "(111)": 0.571}}, "r²SCAN with spin–orbit coupling": {"rho_lambda_1e-16_ohm_m2": 12.0, "mean_speed_1e5_m_s": 6.32, "ballistic_conductance_1e15_S_m2": {"(001)": 0.62, "(110)": 0.626, "(111)": 0.61}}}, "at_0_K": {"Hall_coefficient_1e-10_m3_C": {"r²SCAN": {"equal_mean_free_paths": 0.205, "equal_relaxation_times": 1.14}}, "largest_change_of_a_component_with_finer_meshes_and_sheets_in_r²SCAN": {"equal_mean_free_paths": {"1e-10_m3_C": 0.0, "percent_of_the_largest_component": 0.0}, "equal_relaxation_times": {"1e-10_m3_C": 0.0, "percent_of_the_largest_component": 0.0}}}, "copper_calculated_likewise": {"Hall_coefficient_at_295_K_1e-10_m3_C": {"with_the_phonons'_scattering": {"r²SCAN": -0.399, "PBEsol": -0.389, "RPBE": -0.477}, "equal_mean_free_paths": {"r²SCAN": -0.357, "PBEsol": -0.358, "LAK": -0.35, "HSE06": -0.375}, "equal_relaxation_times": {"r²SCAN": -0.452, "PBEsol": -0.453, "LAK": -0.444, "HSE06": -0.472}}, "transverse_magnetoresistance_at_100_T_nm_percent": {"r²SCAN": 0.027, "PBEsol": 0.027, "LAK": 0.027, "HSE06": 0.028}}, "structure_in_r²SCAN": {"conventional_cell": {"lengths_A": [7.5942, 7.5942, 7.5942], "angles_deg": [90.0, 90.0, 90.0]}, "primitive_vectors_A": [[0.0, 3.7971, 3.7971], [3.7971, 0.0, 3.7971], [3.7971, 3.7971, 0.0]], "fractional_sites": [["Zr", 0.75, 0.75, 0.75], ["Zr", 0.5, 0.5, 0.5], ["Mo", 0.125, 0.125, 0.125], ["Mo", 0.125, 0.125, 0.625], ["Mo", 0.125, 0.625, 0.125], ["Mo", 0.625, 0.125, 0.125]]}, "notes_on_the_results": {"doubts": ["In HSE06 the program warned of a possible lower state, with a gap or unpaired spins, though true metals can get that warning too. None was searched for.", "In r²SCAN its bands' parts of the mean Hall coefficient for equal paths nearly cancel, so unequal scattering could change even its sign."]}, "run_times": ["r²SCAN relaxation of the crystal, with a search for lower electronic states, in our DFT code (6 atoms): 35 s on 32 vCPUs (AMD EPYC).", "r²SCAN Fermi sheets at 295 K, with their orbits in a magnetic field, in our DFT code (6 atoms): 72 s on 16 vCPUs (Intel Xeon).", "r²SCAN Fermi sheets at 0 K, with their orbits in a magnetic field, in our DFT code, 2 runs (6 atoms): 32 to 51 s each on 16 vCPUs (Intel Xeon).", "PBEsol Fermi sheets at 295 K, with their orbits in a magnetic field, in our DFT code (6 atoms): 48 s on 16 vCPUs (Intel Xeon).", "LAK Fermi sheets at 295 K, with their orbits in a magnetic field, in our DFT code (6 atoms): 54 s on 16 vCPUs (Intel Xeon).", "HSE06 Fermi sheets at 295 K, with their orbits in a magnetic field, in our DFT code (6 atoms): 48 s on 16 vCPUs (Intel Xeon).", "r²SCAN with spin–orbit coupling Fermi sheets at 295 K, with their orbits in a magnetic field, in our DFT code (6 atoms): 86 s on 16 vCPUs (AMD EPYC).", "r²SCAN phonons and their Hall coefficient, in our DFT code (6 atoms): 790 s on 32 vCPUs (AMD EPYC 9755)."]}